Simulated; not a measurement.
{"formula": "ReGa4", "space_group": "Im-3m", "property": "electric field gradients and quadrupole couplings", "method": {"name": "r²SCAN", "program": "dft", "known_error": "In our tests on 74 crystals, 83 quadrupole couplings of various elements lay typically 10% from the measured ones, and within 25% four times in five, though small ones can be far off."}, "notes": ["The gradients are for atoms at rest. Vzz is the tensor's principal value of largest size. A coupling is the size of eQVzz/h, for the isotope's tabulated quadrupole moment Q (Stone, IAEA, INDC(NDS)-0833, 2021).", "Spin–orbit coupling is left out, which can move the gradients at and beside Re. In our tests it moved some heavy elements' by next to nothing, and Bi's in Bi₂Se₃ by over half."], "values": {"sites": {"Re": {"Vzz_1e21_V_per_m2": 0.0}, "Ga": {"Vzz_1e21_V_per_m2": -19.5, "asymmetry": 0.0, "Vzz_axis": "along ⟨111⟩ (towards a neighbouring Re)", "isotope": "69Ga", "quadrupole_coupling_size_MHz": 80.7, "highest_NQR_line_MHz": 40.4}}}, "structure": {"cell": {"a": 5.752}, "sites": [["Re", "2a", 0, 0, 0], ["Ga", "8c", 0.25, 0.25, 0.25]], "relaxed_in": "r²SCAN", "starting_structure": "a calculated one, made by putting other elements into a structure from the Materials Project or the Crystallography Open Database and relaxing it with the learned potential PET-OMat"}, "ground_state": {"method": "r²SCAN", "program": "dft", "energy_above_hull_meV_per_atom": 0, "magnetic_order": "none"}, "notes_on_the_results": {"notes": ["Among the atoms of Ga, Vzz lies along 4 different directions.", "By Löwdin's projections, Ga's p orbital along the axis of Vzz holds 0.85 electrons, and the two across it 0.55 each on average. These counts move charge from anions to cations, so they compare only between sites with like neighbours, and to about 0.03 electron. In our tests such counts followed large changes of a gradient, but not always those of about 10%."]}, "run_times": {"this_property": ["r²SCAN single point with electric field gradients, 2 runs (5 atoms): 4 s (13×13×13 k-mesh) and 7 s (17×17×17 k-mesh) on 4 vCPUs (AMD EPYC).", "r²SCAN single point (5 atoms, 10×10×10 k-mesh): 3 s on 4 vCPUs (AMD EPYC).", "Together these used 56 vCPU-seconds."]}}